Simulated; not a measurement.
{"material": "amorphous Ta₅₃Si₂₁Al₁₃Ti₁₃ oxide", "nominal_atomic_percent": {"Al": 4.06, "O": 68.75, "Si": 6.56, "Ta": 16.56, "Ti": 4.06}, "how_its_cells_were_made": "The learned potential PET-MAD-S 1.6 cooled 6 melts of about 97 atoms (starting temperature 3800 to 4500 K) at 84 to 98 K/ps, with its pressure corrected to DFT's, to 45% of their starting temperature, and then to 300 K in a few ps. VASP, in r²SCAN+rVV10 without spin, then relaxed each glass's atoms and volume at 0 K. Springs kept the hot anions from pairing. So fast a quench leaves more disorder than a real glass has, and the composition may really crystallise or unmix.", "cell": "Number 2 of 6. One cell's values scatter about the glass's.", "atoms_in_the_cell": {"Al": 4, "O": 66, "Si": 6, "Ta": 16, "Ti": 4}, "structure": {"method": "A learned potential's quench, last relaxed in r²SCAN+rVV10 by our DFT code.", "cubic_cell_side_angstrom": 10.977, "positions_angstrom": {"Al": [[0.42, 9.41, 1.96], [10.79, 9.19, 4.7], [5.82, 3.86, 5.49], [3.28, 10.2, 0.09]], "O": [[2.63, 2.58, 2.29], [2.69, 0.21, 7.75], [4.76, 4.72, 9.34], [1.43, 1.94, 4.62], [3.42, 10.5, 3.9], [7.04, 0.39, 5.12], [6.67, 9.99, 7.78], [1.67, 8.29, 7.62], [5.84, 4.97, 6.89], [4.46, 9.54, 1.26], [9.9, 6.05, 10.5], [4.67, 10.91, 9.94], [6.58, 9.26, 10.82], [0.39, 10.63, 3.35], [6.44, 6.9, 1.27], [6.08, 10.6, 3.07], [1.68, 6.4, 9.72], [6.35, 1.33, 8.73], [2.43, 9.31, 9.81], [2.12, 9.35, 1.53], [10.67, 1.29, 0.05], [8.73, 6.02, 5.72], [5.98, 4.53, 3.89], [7.71, 3.32, 2.04], [2.51, 7.56, 3.82], [8.2, 5.94, 3.05], [0.07, 2.08, 2.4], [8.47, 2.62, 10.51], [8.8, 1.18, 7.11], [3.42, 6.25, 7.63], [2.25, 4.79, 3.87], [4.13, 7.16, 10.5], [6.55, 6.73, 9.19], [8.2, 4.64, 8.29], [9.76, 1.29, 4.57], [3.76, 2.67, 8.63], [1.16, 6.1, 1.53], [4.49, 8.62, 8.12], [10.72, 7.84, 5.77], [10.67, 5.59, 4.01], [8.87, 3.77, 4.45], [1.93, 4.04, 7.55], [10.27, 3.94, 0.83], [10.46, 9.73, 0.55], [0.57, 10.29, 5.99], [5.09, 4.79, 1.23], [1.78, 3.71, 10.88], [2.44, 0.81, 0.21], [0.12, 8.17, 3.16], [8.71, 0.77, 2.14], [5.01, 1.05, 6.55], [10.8, 4.07, 9.2], [7.12, 2.78, 6.09], [4.57, 2.01, 4.09], [7.95, 9.14, 2.37], [5.12, 8.09, 3.15], [4.01, 3.71, 5.79], [6.42, 7.63, 6.52], [8.53, 10.91, 10.04], [9.1, 9.65, 4.64], [4.98, 9.61, 5.72], [7.36, 5.0, 0.04], [0.0, 5.76, 7.21], [10.54, 3.25, 6.68], [10.88, 10.53, 8.98], [8.89, 7.29, 7.79]], "Si": [[10.12, 10.81, 10.4], [0.2, 1.21, 3.8], [0.35, 4.27, 7.66], [9.1, 5.35, 4.25], [9.92, 6.82, 6.63], [5.62, 8.93, 7.01]], "Ta": [[2.86, 3.09, 4.1], [3.44, 8.91, 2.93], [7.23, 6.27, 7.58], [3.81, 4.47, 7.63], [8.06, 10.67, 3.56], [4.32, 1.0, 8.36], [6.75, 4.94, 2.24], [8.87, 4.46, 10.0], [6.26, 8.72, 1.68], [5.45, 5.83, 10.63], [9.19, 2.41, 1.25], [1.44, 2.17, 0.85], [0.66, 5.36, 10.83], [5.07, 0.25, 4.64], [3.0, 7.7, 8.96], [1.19, 10.06, 7.69]], "Ti": [[9.14, 2.56, 5.82], [6.78, 10.55, 9.61], [7.07, 1.1, 6.99], [1.13, 6.41, 3.31]]}}, "density": {"method": "The volume that VASP's r²SCAN+rVV10 gave after the learned potential's quench.", "known_error": "It was 4% from the measured density (root mean square) in 45 oxide glasses and dense films.", "g_per_cm3": 5.55}, "thermal_conductivity": {"method": "Calculated by the harmonic theory of Allen and Feldman, in r²SCAN+rVV10 without spin, by our plane-wave PAW DFT code. That relaxed the cell's atoms again at its volume, to 0.003 eV/Å, and found its force constants by perturbation theory, at 500 eV and Γ. They were interpolated to 4×4×4 wavevectors, with the long-ranged forces of the Born charges. A mode's diffusivity sums its couplings to the others by the heat flux, and we gave that sum's delta function a Gaussian's standard deviation of 1.3 meV, which is four spacings of the lower half of the modes. The modes have Bose–Einstein statistics, and the structure is frozen at every temperature. Anharmonicity, the long free paths of sound waves, any electrons' heat and a film's interfaces are left out.", "known_error": "It usually reads low, and it failed its check on films. For about 55 bulk oxide glasses at room temperature, it gave a median 0.8 of the measured value, and 0.65 to 1.1 for eight in ten. About a quarter of those were measured as diffusivities, which we multiplied by our own heat capacities. For 19 oxide and nitride films the median was 0.8 too, but that range was 0.5 to 1.6, and it predicted the changes between one laboratory's films no better than assuming none. In–Zn and In–Ga–Zn oxides read 0.45 to 0.75, and no oxide of Hf or Zr could be checked. Other temperatures are nearly unchecked, and the cold values can be much lower still, as Si₃N₄'s was at 100 K.", "at_300_k_w_per_m_k": 0.661, "along_x_y_and_z_at_300_k_w_per_m_k": [0.677, 0.657, 0.649], "by_temperature_w_per_m_k": {"100 K": 0.332, "150 K": 0.454, "200 K": 0.543, "250 K": 0.61, "300 K": 0.661, "400 K": 0.732, "500 K": 0.775, "600 K": 0.803}}, "dielectric_response": {"method": "Perturbation theory in r²SCAN+rVV10 by our DFT code, on a shifted 2×2×2 mesh, with the ions' part from the harmonic modes at Γ. One soft mode can dominate that part in a cell.", "known_error": "These weren't themselves checked against measurements. In 356 oxide cells both constants were a median 2% above those of a method in VASP, whose static constant erred by about 25% against measured oxides. That one was 1.6 to 1.8 times too high for five of nine films with much La or Zr, and only 0.4 to 0.6 of the four highest measured constants, those of Nb₂O₅, SrTa₂O₆, LaLuO₃ and a bismuth borate.", "electronic_dielectric_constant": 3.64, "static_dielectric_constant": 12.3, "mean_born_charges_e": {"Al": 3.29, "O": -2.22, "Si": 3.91, "Ta": 5.71, "Ti": 4.7}}, "run_times": ["r²SCAN+rVV10 relaxation, perturbation theory with a field and Allen–Feldman sums in our DFT code (96 atoms): 497 s on 16 vCPUs (AMD EPYC)."]}